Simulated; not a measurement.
{"formula": "CsTlCo2Br6", "space_group": "C2/c", "property": "magnetic ground state among collinear orders", "method": {"name": "r²SCAN+U+rVV10 (U = 2.3 eV on Co)", "program": "dft", "known_error": "On oxides and halides with a U in our tests, it told rightly whether a magnet has a net moment or is an antiferromagnet in 158 of 184, missed measured ordered moments by 0.3 μB on average, and gave an order to 10 of 11 that really have none. Its competing phases and elements may have used any of our builds. Put on one zero, their energies agreed within 0.13 meV per atom in nine of ten, but about one magnetic run in fifty ended in another state."}, "notes": ["The moments are spins alone, and a site's is that within a sphere whose radius is about 0.4 of its atom's shortest bond.", "A label such as Br1 counts that element's sites, in the structure's order.", "The values with spin–orbit coupling rest on a further run, with no atom moved and the spins started along c. All the others leave it out.", "In our tests on five chlorides and bromides, the gap in r²SCAN with a U was up to 1.5 eV too narrow."], "caution": "Some of these results are doubtful; see the notes after them.", "structure": {"cell": {"a": 14.599, "b": 12.797, "c": 7.573, "beta": 108.1}, "sites": [["Cs", "4e", 0, 0.2066, 0.25], ["Tl", "4e", 0, 0.6445, 0.25], ["Co", "8f", 0.2164, 0.0779, 0.7496], ["Br", "8f", 0.1139, 0.4469, 0.1582], ["Br", "8f", 0.131, 0.0315, -0.023], ["Br", "8f", 0.1919, 0.2594, 0.6894]], "relaxed_in": "r²SCAN+U+rVV10 (U = 2.3 eV on Co)", "starting_structure": "a calculated one from the Alexandria database"}, "values": {"magnetic_order": "antiferromagnetic", "kind_of_order_is_decided_in_this_method": true, "net_moment_μB_per_formula_unit": 0.0, "site_moments_μB": {"Co": [2.59, -2.59], "Br1": [0.04, -0.04], "Br3": [0.05, -0.05]}, "with_spin_orbit": {"sizes_of_spin_moments_μB": {"Co": 2.58}}, "without_it_on_the_same_k_points": {"sizes_of_spin_moments_μB": {"Co": 2.59}}, "list_of_orders": [{"order": "the ground state's order (spins opposed in all of the Co–Co pairs at 4.28 Å, all at 5.70 Å and none at 6.32 Å)", "energy_meV_per_magnetic_atom": -11.8}, {"order": "spins opposed in all of the Co–Co pairs at 4.28 Å, none at 5.70 Å and none at 6.32 Å", "energy_meV_per_magnetic_atom": -11.7}, {"order": "spins opposed in all of the Co–Co pairs at 4.28 Å, all at 5.70 Å and all at 6.32 Å", "energy_meV_per_magnetic_atom": -11.5}, {"order": "spins opposed in all of the Co–Co pairs at 4.28 Å, none at 5.70 Å and all at 6.32 Å", "energy_meV_per_magnetic_atom": -11.2}, {"order": "parallel spins", "energy_meV_per_magnetic_atom": 0}]}, "ground_state": {"method": "r²SCAN+U+rVV10", "program": "dft", "energy_above_hull_meV_per_atom": 60}, "notes_on_the_results": {"notes": ["By their coarse meshes of k-points, the list's energies can be several meV off.", "The crystal's relaxation moved far from the starting structure.", "Spins are opposed in all of the Co–Co pairs at 4.28 Å and in all at 5.70 Å. The spins form alternating (001) layers, 3.6 Å apart.", "This is the lowest state found from 16 collinear starts. The list's distances and energies, per Co, are from rougher runs with fewer k-points, on the structure relaxed from parallel spins. With the full k-points, and relaxed only where that promised a gain, this state lies 11.8 meV per Co below parallel spins. Relaxing this order promised next to no gain, so its structure is the one to which the parallel start relaxed. The list leaves out further states, from −6.3 up.", "The electrons with a U may settle in several states, and this is the lowest that a search found in this cell."]}}